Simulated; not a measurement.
{"material": "amorphous SiO₂/largely crystalline HfO₂ with an oxide layer of 50% Lu and 50% Nb, at 3.6×10¹⁴ cations/cm²", "family": "thinner and thicker dipole layers between amorphous silica and largely crystalline hafnia", "design": {"dopant": "Lu", "codopant": "Nb", "share": 50, "cations": 4}, "added_cations_1e14_per_cm2": {"Lu": 1.81, "Nb": 1.81}, "method": "Learned potentials made this structure. NEP89 quenched the two films, and PET-MAD relaxed them, and then, with every mass set to 25 u, melted the middle of the stack at 5000 K, held it at 3200 K for 4.5 ps, cooled it to 1400 K in 9 ps and then to 100 K, and relaxed it. r²SCAN at 500 eV (PAW, Γ point, dipole correction) then relaxed it for up to 12 steps, towards 0.12 eV/Å. Atoms tagged 0 stayed where the potentials put them, and those tagged 2 moved as one body. The undoped stacks' and crystalline oxides' values were calculated beforehand in the DFT code, with the same PAW files. A threshold shift is the vacuum step of a blank, which is the same stack with a layer of HfO₂, less this stack's. The blank's layer has as many cations as this one. What HSE06 adds to the blank is taken from a blank with eight. No cell was tested for whether bonds still join the silica to the hafnia.", "check_against_measurements": "At this dose the method failed its check. With La, Al and Y, mean shifts from the blank were 0.165 V off, where predicting no shift gives 0.166, though the three came out in the measured order. From the stack with no layer, which wasn't the check's zero, they were 0.05 V off. The measured values were interpolated or scaled from other doses, and the other elements and quantities are unchecked at this one. No measured shift was compared for Lu. No measured shift was compared for Nb.", "limits": "There is no silicon channel, gate metal or fixed charge, and the layer was put at the interface by hand. The potentials have no explicit long-range electrostatics. PET-MAD's energies favour large dipoles more than r²SCAN's do, so it probably exaggerates differences between layers. The slab's free faces can set its gap. The melt's height is fixed by an assumed volume for each oxide, which the added thickness mostly repeats.", "note": "This is one small glass. Its step scatters from glass to glass by 0.6 to 1.2 V, depending on the layer, so only the mean of many is a prediction. A state's shares are as the DFT code divides it among the atoms, and another division would give other shares.", "zero_of_the_shifts": "The blank only adds HfO₂ to HfO₂, which should shift nothing, yet its vacuum step lies 0.21 ± 0.05 V from that of the stack with no layer, for an unknown cause. So the zero of these shifts is unsure by about that much, and those from the blank were mostly more negative than the measured ones. This layer's mean shift is negative from the blank and positive from the stack with no layer, so the calculation doesn't show which way it moves a threshold.", "threshold_shift_of_all_cells_V": {"mean": -0.045, "standard_error": 0.076, "cells": 127, "mean_from_the_stack_with_no_layer": 0.175}, "r2SCAN": {"vacuum_step_hafnia_less_silica_eV": -1.53, "slab_gap_eV": 3.637, "highest_filled_state_shares": {"O": 0.89, "Si": 0.03, "Hf": 0.01, "Nb": 0.0, "Lu": 0.07}, "lowest_empty_state_shares": {"O": 0.33, "Si": 0.01, "Hf": 0.06, "Nb": 0.59, "Lu": 0.0}, "threshold_shift_V": -0.55, "largest_force_left_eV_per_angstrom": 0.077, "dopants": {"Lu": {"effective_coordination_number": 5.83, "oxygen_bond_angstrom": 2.228, "share_of_its_oxygens_on_Si": 0.36, "share_of_its_oxygens_on_Hf": 0.73}, "Nb": {"effective_coordination_number": 4.19, "oxygen_bond_angstrom": 1.899, "share_of_its_oxygens_on_Si": 0.7, "share_of_its_oxygens_on_Hf": 0.3}}, "Si_O_Si_bridges": 41, "oxygens_on_one_Si": 14, "O_O_bonds": 0}, "structure_from_the_learned_potentials": {"cell_angstrom": [10.5, 10.5, 28.0], "elements": "O O O O O Si O Si O O O O Si O Si O Si O Si O O O O Si O Si Si Si O Si O O O Si O Si Si O Si Si O O Si O O Si O Si O O O O O O O Si Si O O O O Si O O O O O O Si O O Si O Hf O O O O Hf Hf O O Hf O O Hf O O Hf O Hf O O O O O Hf O Hf O O O O O O O Hf O O O Hf Hf Hf O O Hf O Hf Hf O O O Hf Hf Hf O O O O O O Hf Hf Hf O O Hf O O O O O O Hf O Nb Lu O O O O Lu O O Nb O", "tags": "000101110101011001100000000101101110000000101101110011000101111110111101122221211211221121212222121122221221211221121212221111222112111211111212111111111111", "positions_angstrom": [[1.98, 3.914, 7.935], [7.871, 2.614, 8.053], [5.545, 5.747, 6.557], [6.554, 9.281, 10.139], [4.013, 0.08, 5.977], [2.379, 2.418, 11.258], [5.515, 5.026, 10.531], [1.48, 5.203, 11.5], [9.98, 6.447, 5.175], [5.914, 2.01, 14.948], [4.756, 4.007, 8.325], [7.508, 2.451, 12.85], [0.583, 4.335, 8.665], [8.224, 0.591, 14.891], [2.7, 10.334, 12.338], [0.914, 9.46, 8.914], [7.845, 2.907, 6.438], [9.228, 9.017, 11.511], [1.964, 0.087, 9.528], [8.814, 4.104, 5.917], [8.344, 1.584, 5.602], [6.611, 7.559, 8.234], [1.002, 4.284, 5.521], [5.262, 9.753, 6.593], [1.362, 9.98, 6.401], [8.335, 0.04, 6.125], [10.143, 5.045, 6.016], [0.721, 9.616, 14.43], [5.351, 8.254, 5.97], [6.16, 6.412, 13.614], [1.199, 10.181, 12.985], [2.798, 0.661, 8.228], [7.504, 6.899, 10.78], [7.403, 1.992, 14.416], [3.033, 1.438, 12.352], [9.176, 7.733, 5.814], [5.084, 4.227, 6.755], [10.095, 8.07, 7.11], [2.203, 3.553, 6.347], [0.196, 9.522, 7.466], [6.27, 3.27, 6.187], [4.989, 9.603, 8.18], [7.187, 1.616, 11.495], [9.394, 0.018, 7.38], [8.476, 1.729, 10.482], [4.998, 3.508, 9.875], [2.123, 1.965, 6.042], [4.44, 6.35, 10.996], [3.77, 9.563, 13.227], [6.015, 2.417, 10.537], [6.756, 10.362, 6.464], [8.835, 9.25, 5.196], [4.552, 7.481, 9.865], [6.98, 0.135, 12.098], [10.26, 2.956, 8.837], [2.582, 0.539, 6.629], [6.294, 7.138, 6.687], [2.738, 9.843, 10.76], [7.734, 7.048, 6.006], [7.017, 5.236, 12.657], [8.124, 4.302, 10.181], [7.243, 5.364, 11.067], [0.792, 6.079, 12.704], [2.948, 5.814, 11.154], [1.473, 1.477, 10.276], [10.331, 5.324, 7.618], [3.536, 3.153, 10.393], [1.578, 3.642, 11.966], [8.702, 2.912, 9.41], [6.572, 5.516, 15.013], [3.7, 4.014, 5.939], [5.645, 8.478, 9.144], [3.888, 5.122, 17.526], [1.869, 7.332, 21.297], [5.366, 0.648, 22.825], [0.118, 0.962, 20.998], [5.365, 3.456, 22.763], [8.915, 2.276, 19.23], [8.87, 2.081, 21.292], [3.967, 8.853, 15.062], [8.896, 7.853, 19.181], [1.866, 0.649, 22.82], [3.446, 3.469, 18.614], [8.084, 9.78, 17.24], [5.37, 8.709, 22.771], [5.37, 7.333, 21.301], [1.598, 4.73, 18.517], [1.816, 8.372, 14.713], [3.62, 9.997, 22.396], [1.975, 7.468, 19.168], [0.12, 9.999, 22.394], [0.653, 0.239, 15.576], [3.618, 0.963, 21.005], [8.869, 5.896, 22.822], [5.364, 5.895, 22.824], [7.123, 8.741, 20.82], [1.745, 0.847, 17.322], [0.118, 6.215, 21.003], [9.039, 1.048, 16.774], [5.364, 7.485, 19.135], [1.867, 5.895, 22.818], [3.618, 6.216, 21.002], [1.865, 3.456, 22.757], [7.118, 6.216, 21.009], [8.423, 3.029, 15.253], [3.612, 3.485, 20.807], [0.116, 4.745, 22.387], [2.077, 9.958, 18.769], [0.118, 8.736, 20.816], [6.961, 7.474, 16.92], [5.388, 6.251, 16.668], [3.614, 4.746, 22.389], [5.367, 2.081, 21.296], [5.293, 2.641, 19.11], [3.325, 10.185, 16.514], [7.12, 9.999, 22.401], [7.245, 1.817, 17.368], [1.867, 2.08, 21.289], [7.067, 8.644, 18.602], [1.872, 8.707, 22.766], [8.867, 3.457, 22.761], [0.113, 3.487, 20.804], [0.049, 3.446, 18.671], [2.078, 6.337, 17.434], [0.22, 8.703, 18.662], [5.451, 10.016, 18.438], [7.116, 3.49, 20.81], [7.119, 0.966, 21.011], [8.87, 8.708, 22.774], [6.548, 4.686, 17.369], [3.712, 7.638, 16.978], [7.117, 4.746, 22.394], [7.184, 3.29, 18.675], [3.797, 8.922, 18.635], [8.992, 4.498, 17.884], [8.873, 0.65, 22.822], [8.197, 4.803, 16.027], [1.801, 2.223, 19.146], [0.191, 2.354, 17.022], [10.338, 0.038, 18.014], [9.41, 6.063, 15.082], [3.627, 8.739, 20.815], [0.492, 7.553, 17.044], [8.87, 7.335, 21.302], [9.914, 8.619, 14.435], [7.559, 8.748, 11.684], [7.704, 8.934, 15.293], [4.912, 7.037, 14.785], [7.142, 7.782, 13.471], [1.682, 5.76, 15.475], [0.714, 5.149, 10.066], [5.25, 0.994, 16.665], [3.376, 2.182, 17.124], [5.71, 9.682, 15.458], [0.521, 6.776, 14.505], [5.031, 6.745, 12.405]]}, "structure_after_r2SCAN": {"cell_angstrom": [10.5, 10.5, 28.0], "elements": "O O O O O Si O Si O O O O Si O Si O Si O Si O O O O Si O Si Si Si O Si O O O Si O Si Si O Si Si O O Si O O Si O Si O O O O O O O Si Si O O O O Si O O O O O O Si O O Si O Hf O O O O Hf Hf O O Hf O O Hf O O Hf O Hf O O O O O Hf O Hf O O O O O O O Hf O O O Hf Hf Hf O O Hf O Hf Hf O O O Hf Hf Hf O O O O O O Hf Hf Hf O O Hf O O O O O O Hf O Nb Lu O O O O Lu O O Nb O", "tags": "000101110101011001100000000101101110000000101101110011000101111110111101122221211211221121212222121122221221211221121212221111222112111211111212111111111111", "positions_angstrom": [[1.98, 3.914, 7.935], [7.871, 2.614, 8.053], [5.545, 5.747, 6.557], [6.669, 9.316, 10.056], [4.013, 0.08, 5.977], [2.47, 2.371, 11.243], [5.626, 4.989, 10.478], [1.621, 5.159, 11.455], [9.98, 6.447, 5.175], [6.279, 1.995, 14.847], [4.756, 4.007, 8.325], [7.753, 2.411, 12.712], [0.583, 4.335, 8.665], [8.597, 0.572, 14.722], [2.95, 10.287, 12.217], [0.914, 9.46, 8.914], [7.845, 2.907, 6.438], [9.357, 9.038, 11.384], [1.993, 0.063, 9.518], [8.814, 4.104, 5.917], [8.344, 1.584, 5.602], [6.611, 7.559, 8.234], [1.002, 4.284, 5.521], [5.262, 9.753, 6.593], [1.362, 9.98, 6.401], [8.335, 0.04, 6.125], [10.143, 5.045, 6.016], [1.05, 9.534, 14.294], [5.351, 8.254, 5.97], [6.396, 6.344, 13.537], [1.451, 10.073, 12.831], [2.798, 0.661, 8.228], [7.602, 6.865, 10.677], [7.756, 1.969, 14.278], [3.205, 1.4, 12.297], [9.176, 7.733, 5.814], [5.084, 4.227, 6.755], [10.095, 8.07, 7.11], [2.203, 3.553, 6.347], [0.196, 9.522, 7.466], [6.27, 3.27, 6.187], [4.989, 9.603, 8.18], [7.282, 1.539, 11.432], [9.394, 0.018, 7.38], [8.527, 1.612, 10.376], [5.068, 3.465, 9.85], [2.123, 1.965, 6.042], [4.57, 6.306, 10.972], [4.062, 9.532, 13.072], [6.088, 2.374, 10.515], [6.756, 10.362, 6.464], [8.835, 9.25, 5.196], [4.635, 7.502, 9.91], [7.076, 0.076, 12.078], [10.26, 2.956, 8.837], [2.582, 0.539, 6.629], [6.294, 7.138, 6.687], [2.919, 9.827, 10.639], [7.734, 7.048, 6.006], [7.202, 5.177, 12.57], [8.211, 4.251, 10.137], [7.352, 5.333, 10.983], [1.017, 6.08, 12.659], [3.093, 5.732, 11.08], [1.512, 1.426, 10.315], [10.331, 5.324, 7.618], [3.61, 3.095, 10.352], [1.694, 3.606, 11.952], [8.73, 2.857, 9.387], [6.862, 5.428, 14.916], [3.7, 4.014, 5.939], [5.682, 8.504, 9.143], [4.298, 5.024, 17.348], [2.317, 7.212, 21.078], [5.815, 0.529, 22.606], [0.567, 0.842, 20.779], [5.814, 3.336, 22.544], [9.361, 2.15, 19.012], [9.318, 1.962, 21.073], [4.333, 8.806, 14.898], [9.34, 7.737, 18.968], [2.315, 0.529, 22.601], [3.873, 3.363, 18.407], [8.498, 9.719, 17.06], [5.818, 8.589, 22.552], [5.818, 7.213, 21.082], [2.028, 4.621, 18.328], [2.171, 8.321, 14.581], [4.068, 9.878, 22.177], [2.398, 7.363, 18.958], [0.569, 9.88, 22.175], [1.036, 0.172, 15.422], [4.066, 0.844, 20.786], [9.317, 5.777, 22.603], [5.812, 5.776, 22.605], [7.571, 8.621, 20.6], [2.161, 0.758, 17.159], [0.567, 6.096, 20.783], [9.478, 0.968, 16.597], [5.807, 7.341, 18.863], [2.315, 5.776, 22.599], [4.066, 6.096, 20.783], [2.313, 3.336, 22.538], [7.566, 6.097, 20.79], [8.792, 3.031, 15.041], [4.06, 3.366, 20.588], [0.564, 4.625, 22.168], [2.489, 9.866, 18.618], [0.566, 8.616, 20.597], [7.427, 7.415, 16.7], [5.791, 6.222, 16.606], [4.063, 4.626, 22.169], [5.816, 1.962, 21.076], [5.724, 2.511, 18.884], [3.735, 10.084, 16.401], [7.568, 9.879, 22.181], [7.678, 1.751, 17.159], [2.316, 1.961, 21.07], [7.518, 8.55, 18.384], [2.32, 8.587, 22.547], [9.315, 3.338, 22.542], [0.562, 3.367, 20.585], [0.469, 3.357, 18.462], [2.512, 6.215, 17.236], [0.652, 8.59, 18.453], [5.888, 9.906, 18.279], [7.565, 3.37, 20.59], [7.567, 0.847, 20.792], [9.318, 8.588, 22.555], [6.962, 4.671, 17.3], [4.078, 7.564, 16.815], [7.565, 4.627, 22.174], [7.622, 3.192, 18.479], [4.207, 8.846, 18.441], [9.411, 4.377, 17.683], [9.322, 0.53, 22.603], [8.529, 4.763, 15.87], [2.234, 2.116, 18.941], [0.626, 2.262, 16.829], [10.765, -0.075, 17.834], [9.732, 6.033, 14.984], [4.075, 8.62, 20.596], [0.909, 7.437, 16.82], [9.318, 7.215, 21.083], [10.236, 8.57, 14.339], [7.702, 8.713, 11.563], [8.067, 8.894, 15.094], [5.239, 6.984, 14.718], [7.377, 7.71, 13.347], [2.073, 5.634, 15.308], [0.783, 5.13, 10.064], [5.66, 0.928, 16.532], [3.785, 2.099, 16.917], [6.069, 9.648, 15.284], [0.866, 6.726, 14.476], [5.19, 6.652, 12.382]]}, "run_times": ["melt and quench of 2 cells with the learned potential PET-MAD, 64 runs (156 atoms): 2,317 to 8,830 s each on 4 vCPUs (AMD EPYC, Intel Xeon).", "r²SCAN relaxation, 128 runs (156 atoms): 82 to 700 s each on 16 vCPUs (AMD EPYC, Intel Xeon).", "HSE06 single point, 4 runs (156 atoms): 394 to 645 s each on 16 vCPUs (AMD EPYC, Intel Xeon)."]}